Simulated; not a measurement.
{"formula": "CaGa2As2", "space_group": "R-3m", "property": "lattice thermal conductivity", "of": {"temperature_K": 300}, "method": {"name": "the phonons' Boltzmann equation with three-phonon, four-phonon and isotope scattering, and wave-like tunnelling between branches, on forces from r²SCAN", "program": "The DFT code, phono3py 4.13 and FourPhonon 1.3, with our own scripts for the force constants", "known_error": "In our test of r²SCAN near 300 K on 44 crystals that are bonded in three dimensions, it lay typically 13% above single crystals' measured values and 50% above polycrystals', and one in ten was off by a factor of 2."}, "notes": ["The crystal is taken as perfectly ordered, and any mixing of its elements on one kind of site, as in a solid solution, would usually lower the conductivity, and greatly if their masses differ widely.", "The conductivity is a mean over directions, for the perfect lattice as it is at 0 K, whether or not that survives to this temperature.", "The force constants were fitted to the forces in 114 randomly displaced supercells, without the long-range forces of Born charges, for which the crystal's gap in r²SCAN is too narrow.", "The strongest bonds set the cubic forces' share, which says little of a loosely held atom.", "The carriers' medians are weighted by the heat that each mode carries, and that of the free path needn't be the product of the other two. These medians follow whichever modes still carry the heat, so more scattering can raise them.", "Branches are counted from the lowest at each wavevector.", "The phonons' mesh has 2,601 wavevectors, and a listed mode's share of the heat is that of all its equivalent wavevectors together. The modes nearest Γ also stand for the longer waves that the mesh misses, so their shares, and those of the lowest frequencies, depend on the mesh.", "Tunnelling between branches is in the conductivity, and is left out of the shares of the heat and of the medians.", "The grains' walls are taken to scatter every phonon. The values by axis within one grain have the bulk crystal's tunnelling.", "Wavevectors q are in the reciprocal axes of the conventional cell."], "caution": "The crystal's structure or ground state is in some doubt; see the notes after the results.", "values": {"conductivity_W_per_m_K": 8.1, "conductivity_by_axis_W_per_m_K": {"a": 8.6, "b": 8.6, "c": 7.1}, "isotopically_pure_conductivity_W_per_m_K": 8.1, "conductivity_in_100_nm_grains_W_per_m_K": 5.5, "conductivity_by_axis_within_one_100_nm_grain_W_per_m_K": {"a": 5.9, "b": 5.9, "c": 4.5}, "frequency_below_which_heat_is_carried_in_100_nm_grains_cm-1": {"50%": 78, "90%": 164}, "percent_of_heat_by_the_lowest_three_branches_in_100_nm_grains": 61, "lattice_thermal_diffusivity_mm2_per_s": 4.7, "isochoric_heat_capacity_MJ_per_m3_K": 1.71, "heat_carriers": {"median_free_path_nm": 31, "median_speed_km_per_s": 2.3, "median_lifetime_ps": 12, "percent_of_heat_capacity_that_carries_half_the_heat": 3.3}, "frequency_below_which_heat_is_carried_cm-1": {"50%": 66, "90%": 142}, "percent_of_heat_by_frequency_cm-1": {"0 to 20": 8, "20 to 40": 19, "40 to 60": 16, "60 to 80": 20, "80 to 100": 15, "100 to 120": 8, "120 to 140": 4, "140 to 160": 3, "160 to 180": 3, "over 180": 4}, "percent_of_heat_by_branch": {"1": 29, "2": 24, "3": 18, "4": 8, "5": 9, "6": 3, "7 to 15": 10}, "modes_that_carry_the_most_heat": [{"branch": 2, "at": "q = (1/17, 0, 1/3)", "equivalent_wavevectors": 6, "frequency_cm-1": 19, "speed_km_per_s": 2.7, "lifetime_ps": 190, "percent_of_heat": 2.3}, {"branch": 3, "at": "q = (0, 1/17, 1/3)", "equivalent_wavevectors": 6, "frequency_cm-1": 33, "speed_km_per_s": 4.5, "lifetime_ps": 67, "percent_of_heat": 2.3}, {"branch": 3, "at": "q = (1/17, 0, 0)", "equivalent_wavevectors": 6, "frequency_cm-1": 30, "speed_km_per_s": 5.3, "lifetime_ps": 37, "percent_of_heat": 2.2}, {"branch": 1, "at": "q = (1/17, 0, 1/3)", "equivalent_wavevectors": 6, "frequency_cm-1": 18, "speed_km_per_s": 2.5, "lifetime_ps": 210, "percent_of_heat": 2.1}, {"branch": 3, "at": "q = (0, 0, 1/3)", "equivalent_wavevectors": 2, "frequency_cm-1": 21, "speed_km_per_s": 4.7, "lifetime_ps": 120, "percent_of_heat": 1.4}, {"branch": 1, "at": "q = (1/17, 0, 0)", "equivalent_wavevectors": 6, "frequency_cm-1": 16, "speed_km_per_s": 2.9, "lifetime_ps": 72, "percent_of_heat": 1.3}, {"branch": 2, "at": "q = (1/17, 0, 0)", "equivalent_wavevectors": 6, "frequency_cm-1": 18, "speed_km_per_s": 3.3, "lifetime_ps": 52, "percent_of_heat": 1.2}, {"branch": 1, "at": "q = (1/17, 1/17, 0)", "equivalent_wavevectors": 6, "frequency_cm-1": 24, "speed_km_per_s": 2.4, "lifetime_ps": 130, "percent_of_heat": 1.1}], "heat_capacity_weighted_anharmonic_linewidth_percent_of_frequency": 1.0, "cubic_forces_at_classical_thermal_displacements_percent_of_harmonic": 19, "four_phonon_percent_of_heat_carrying_phonons_scattering": 7, "tunnelling_percent_of_conductivity": 2}, "structure": {"cell": {"a": 3.987, "c": 24.966}, "sites": [["Ca", "3a", 0, 0, 0], ["Ga", "6c", 0, 0, 0.4513], ["As", "6c", 0, 0, 0.2564]], "relaxed_in": "r²SCAN", "starting_structure": "a calculated one from the Materials Project"}, "ground_state": {"method": "r²SCAN", "program": "dft", "energy_above_hull_meV_per_atom": 0, "magnetic_order": "none"}, "notes_on_the_results": {"notes": ["The conductivity would be 8% higher without four-phonon scattering, and 1% lower in the relaxation-time approximation.", "Our own correction for the longest sound waves, which phono3py's mesh samples poorly, gives 7% of the conductivity.", "By the fitted force constants, the lowest optical mode at Γ is 76 cm⁻¹, moving the atoms mostly perpendicular to c, with 59% of its kinetic energy on Ga and 41% on As; and the lowest mode of the waves that double the cell, at q = (0, 0, 3/2), is 51 cm⁻¹, moving the atoms mostly perpendicular to c, with 43% of its kinetic energy on As, 42% on Ga and 15% on Ca.", "A separate calculation of its harmonic spectrum, by frozen waves, found no imaginary mode at its own wavevectors.", "The remaining notes are on the crystal's structure and ground state.", "In r²SCAN, a gap as narrow as this crystal's is often half the real one, or less."]}, "run_times": {"this_property": ["Drawing of randomly displaced supercells: 1 s on 4 vCPUs (Intel Xeon).", "r²SCAN single point, 110 runs: from 10 s (20 atoms, 36 k-points) to 35 s (30 atoms, 72 k-points) on 16 vCPUs (AMD EPYC), summing to 32 min.", "r²SCAN single point, 8 runs (20 atoms, 3×3×3 k-mesh): 16 to 30 s each on 4 vCPUs (AMD EPYC), summing to 3.5 min.", "phono3py and FourPhonon, phonon Boltzmann transport with three-phonon scattering and randomly sampled four-phonon processes, after a fit of force constants to given forces (5 atoms, 2,601 three-phonon q-points): 2.4 min on 16 vCPUs (Intel Xeon).", "Together these used 9.4 vCPU-hours."]}}